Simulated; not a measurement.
{"formula": "Nb2Ga3", "space_group": "Fdd2", "property": "electric field gradients and quadrupole couplings", "method": {"name": "r²SCAN", "program": "dft", "known_error": "In our tests on 74 crystals, 83 quadrupole couplings of various elements lay typically 10% from the measured ones, and within 25% four times in five, though small ones can be far off."}, "notes": ["The gradients are for atoms at rest. Vzz is the tensor's principal value of largest size. A coupling is the size of eQVzz/h, for the isotope's tabulated quadrupole moment Q (Stone, IAEA, INDC(NDS)-0833, 2021). A site's number counts its element's sites in the structure's order."], "caution": "Some of these results are doubtful; see the notes after them.", "structure": {"cell": {"a": 9.064, "b": 13.188, "c": 5.337}, "sites": [["Nb", "16b", 0.0648, 0.1964, 0], ["Ga", "8a", 0, 0, 0.1196], ["Ga", "16b", 0.0662, 0.1144, 0.5166]], "relaxed_in": "r²SCAN", "starting_structure": "a calculated one from the Alexandria database"}, "values": {"sites": {"Nb": {"Vzz_1e21_V_per_m2": 2.49, "asymmetry": 0.64, "isotope": "93Nb", "quadrupole_coupling_size_MHz": 19.3, "highest_NQR_line_MHz": 3.1}, "Ga1": {"Vzz_1e21_V_per_m2": 5.64, "asymmetry": 0.83, "Vzz_axis": "along c", "isotope": "69Ga", "quadrupole_coupling_size_MHz": 23.3, "highest_NQR_line_MHz": 12.9}, "Ga2": {"Vzz_1e21_V_per_m2": 7.0, "asymmetry": 0.64, "Vzz_axis": "at 48° to its shortest bond (to Ga)", "isotope": "69Ga", "quadrupole_coupling_size_MHz": 28.9, "highest_NQR_line_MHz": 15.4}}}, "ground_state": {"method": "r²SCAN", "program": "dft", "energy_above_hull_meV_per_atom": 40, "magnetic_order": "none"}, "notes_on_the_results": {"notes": ["By Löwdin's projections, Ga1's p orbital along the axis of Vzz holds 0.68 electrons, and the two across it 0.77 each on average; Ga2's p orbital along the axis of Vzz holds 0.65 electrons, and the two across it 0.81 each on average. These counts move charge from anions to cations, so they compare only between sites with like neighbours, and to about 0.03 electron. In our tests an imbalance of under 0.2 electron followed the gradient poorly.", "At Nb, a coarser mesh of k-points may change the gradient by up to a quarter, or by 0.04 × 10²¹ V/m² where it is small.", "Where the asymmetry is near 1, Vzz's sign and axis say little."]}, "run_times": {"this_property": ["r²SCAN single point with electric field gradients, 2 runs (10 atoms): 22 s (1,152 k-points) and 35 s (2,700 k-points) on 16 vCPUs (AMD EPYC).", "r²SCAN single point (10 atoms, 576 k-points): 52 s on 4 vCPUs (AMD EPYC).", "Together these used 19 vCPU-minutes."]}}